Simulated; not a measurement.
{"formula": "SrGa2Ge2", "space_group": "P-3m1", "property": "optical response and colour of a metal", "method": {"name": "r²SCAN", "program": "dft", "known_error": "In our tests on 21 metals, its reflectance near 633 nm missed the measured one by 4 percentage points in the median, but by 19 to 28 in copper, TiN and AuAl₂, and in an earlier test by 38 in VN."}, "notes": ["The spectrum is that of independent particles, without local fields or spin–orbit coupling. The free electrons' damping isn't calculated, but taken as 0.1 eV. The transitions between bands are smeared by 0.1 eV, and their lifetimes, which would smooth peaks and dips, are left out.", "A reflectance is a flat surface's at normal incidence, and the colour is that of its mirror reflection in daylight. They and ε are means over polarisations. The film is free-standing and has that mean ε, and the sunlight is AM1.5G. The sphere is far smaller than the wavelength, and a value for a range is a mean over photon energy.", "The lowest plasmon is taken as the first energy at which ε₁ rises through zero with an ε₂ under 2, or under 5 if that zero is sharp. The strongest peak of energy loss can lie far higher. Over 8 eV ε₁ often grazes zero, so the plasmon can be many eV wide, and another zero could have counted. Its energy hasn't been tested against measurement."], "values": {"unscreened_plasma_energy_of_free_electrons_eV": 2.52, "least_unscreened_plasma_energy_over_polarisations_eV": 1.88, "polarisation_of_plasmon_and_onset": "across c", "lowest_plasmon_eV": 13.6, "interband_onset_eV": null, "reflectance_percent": {"450 nm": 56, "550 nm": 46, "633 nm": 47, "650 nm": 47}, "permittivity_at_633_nm": {"ε1": 14, "ε2": 17}, "interband_ε2": {"0.5 eV": 8.2, "0.75 eV": 4.0, "1 eV": 2.4, "1.25 eV": 4.3, "1.5 eV": 15, "2 eV": 17, "3 eV": 26, "5 eV": 10}, "colour_CIELAB": {"L*": 74, "a*": 4, "b*": -8, "C*": 9}, "sunlight_absorbed_by_an_opaque_piece_percent": 54, "daylight_through_a_10_nm_film_percent": 23, "width_of_hyperbolic_range_eV": 0.0, "absorption_of_a_small_sphere_in_water_um2_per_um3": {"400 to 700 nm": 7.7, "700 to 1350 nm": 2.0}, "mean_interband_ε2_from_800_to_2500_nm": 5.7}, "structure": {"cell": {"a": 4.241, "c": 7.452}, "sites": [["Sr", "1a", 0, 0, 0], ["Ga", "2d", "1/3", "2/3", 0.3652], ["Ge", "2d", "1/3", "2/3", 0.7261]], "relaxed_in": "r²SCAN", "starting_structure": "a calculated one from the Alexandria database"}, "ground_state": {"method": "r²SCAN", "program": "dft", "energy_above_hull_meV_per_atom": 36, "magnetic_order": "none"}, "notes_on_the_results": {"notes": ["The free electrons' plasma energy is 2.52 eV (2.8 across c and 1.9 along c). The plasmon is given for light polarised across c, where the crystal conducts best. That polarisation's ε₁ first rises through zero at 0.73 eV, but with an ε₂ of 7.2 that is too damped to count as a plasmon. The lowest zero that is sharp, or has little loss, is the plasmon at 13.60 eV.", "Up to 8 eV, the mean ε₂ of the transitions between bands has local peaks of 20 at 1.7 eV and 31 at 2.8 eV. For light polarised across c, the ε₂ of the transitions between bands is already over 1 at 0.3 eV, the lowest energy that is looked at, so no onset is given. A clear window, in which it stays under 1 just above the plasmon, is looked for only where the plasmon lies under 5 eV.", "At 633 nm, depending on the polarisation, it reflects 45% across c and 51% along c, a contrast of 6 points.", "Between 0.5 and 5 eV, a small sphere of it in water absorbs with its most prominent peak at 0.71 eV, where its cross-section for each volume is 6.3 μm² per μm³ and ε is −0.96 + 7.8i for the polarisation that absorbs most. By 5 eV that cross-section has risen further, to 51. The sphere's plasmon needs ε₁ near −3.5 and a small ε₂.", "From 2.90 eV to 3.70 eV, ε₁ is negative for one polarisation and positive for another, and that is the widest of several such stretches. But to count as hyperbolic it has to be larger in size than ε₂ in both, and no such range is 0.05 eV wide. Within that stretch it comes nearest at 3.57 eV, where ε is −5.2 + 19i across c and 5.4 + 19i along c."]}, "run_times": {"this_property": ["r²SCAN single point with independent-particle optics (5 atoms, 600 k-points, 72 bands, k·p interpolation between the k-points): 52 s on 4 vCPUs (Intel Xeon)."]}}